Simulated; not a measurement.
{"formula": "MnInAlS4", "space_group": "I-4", "property": "piezoelectric response", "method": {"name": "r²SCAN, from the Berry phases and stresses of strained cells, the Born charges and the vibrations at Γ, at 0 K, with those charges from Berry phases, and with the electronic permittivity in HSE06, in its magnetic order and averaged over that order's domains", "program": "dft", "known_error": "In our tests of r²SCAN on three crystals like wurtzite, d₃₃ was 2 to 20% from the measured one, and a soft crystal's coefficients, or those whose electrons' and atoms' parts largely cancel, can be much further off; none of those tests was on a magnet."}, "notes": ["Perturbation theory here doesn't take r²SCAN with spin, so the electronic permittivity, on which k² and g rest in part, is HSE06's. In our tests HSE06's electronic permittivity was 5% below the measured one in MnO, and 7 to 25% below PBEsol+U's in four oxides.", "The coefficients are the independent ones of one structural domain, in Voigt's notation, with x along a and y in the plane of a and b. e is for a held strain, and d for a free crystal. Both change sign in the inverted crystal.", "The remaining notes are on the crystal's structure and ground state.", "r²SCAN can choose the wrong magnetic order, or give one to a crystal that really has none."], "caution": "Some of these results are doubtful; see the notes after them.", "values": {"largest_longitudinal_e_C_per_m2": 0.23, "largest_longitudinal_d_pC_per_N": 4.1, "largest_shear_d_pC_per_N": 10.9, "size_of_hydrostatic_d_pC_per_N": 0.0, "largest_longitudinal_g_mV_m_per_N": 58.9, "largest_thickness_coupling_k2_percent": 1.0, "largest_shear_thickness_coupling_k2_percent": 2.3, "largest_clamped_film_e31f_C_per_m2": 0.29, "largest_harvesting_figure_GPa": 1.1, "e_C_per_m2": {"e14": 0.16, "e15": 0.01, "e31": -0.03, "e36": 0.28}, "d_pC_per_N": {"d14": 5.7, "d15": 0.5, "d31": -2.5, "d36": 9.6}, "elastic_constants_GPa": {"C11": 54.3, "C12": 32.6, "C13": 30.2, "C33": 58.2, "C44": 28.4, "C66": 31.2, "C16": 3.1}}, "structure": {"cell": {"a": 5.441, "c": 10.973}, "sites": [["Mn", "2a", 0, 0, 0], ["In", "2c", 0, 0.5, 0.25], ["Al", "2b", 0, 0, 0.5], ["S", "8g", 0.223, 0.2518, 0.6218]], "relaxed_in": "r²SCAN", "starting_structure": "a calculated one, made by putting other elements into a structure from the Materials Project or the Crystallography Open Database and relaxing it with the learned potential PET-OMat"}, "ground_state": {"method": "r²SCAN", "program": "dft", "energy_above_hull_meV_per_atom": 24, "magnetic_order": "antiferromagnetic"}, "notes_on_the_results": {"notes": ["The longitudinal e is largest in size along (x, y, z) = (0.58, 0.58, 0.58), at +0.23 C/m². Of that, −0.61 comes from the electrons with the atoms held, and +0.84 from the atoms' shifts.", "A plate's most nearly longitudinal thickness vibration has a coupling k² of up to 1.0%, with the plate's normal along (x, y, z) = (0.58, 0.58, 0.58). Along it, the static permittivity with the cell held is 7.8, and the stiffness against stretching is 78 GPa. A shear thickness vibration's k² is up to 2.3%, with the normal along (x, y, z) = (0.71, 0.00, 0.70). Its motion is along (x, y, z) = (0.03, 1.00, −0.06), with an e of 0.22 C/m² in size and a stiffness at zero field of 29.9 GPa. The static permittivity along that normal is 7.9.", "In a film that its substrate holds in the plane, the transverse coefficient e₃₁,f, which is the charge on its faces for a stretch in the plane, is up to 0.29 C/m² in size, with the film's normal along c. With that normal, e₃₁,f is −0.29 C/m² for a stretch along (x, y, z) = (0.74, −0.68, 0.00), against +0.29 for one across that. Of the −0.29, +0.53 comes from the electrons with the atoms held, and −0.82 from the atoms' shifts. The harvesting figure e₃₁,f²/ε is up to 1.1 GPa, with the normal along c, where the film's relative permittivity is 8.5.", "In size, the largest longitudinal d is 4.1 pC/N, along (x, y, z) = (0.52, 0.63, 0.58). The largest voltage coefficient g of a plate with electrodes on its faces, which is d over the free crystal's permittivity, both along its normal, is 58.9 mV m/N, along (x, y, z) = (0.53, 0.64, 0.56). The largest shear coefficient of any cut is 10.9 pC/N in size, with the field along c, and the shear in the plane normal to the field. The crystal isn't polar, so an equal pressure on all sides gives no polarisation.", "The electrons' and the atoms' parts largely cancel, so e and the figures that follow from it are rough.", "For comparison, the crystal was relaxed again and calculated wholly in PBEsol, with a U of 3.9 eV on Mn. Its volume there is 1.7% smaller. Its gap on the k-mesh is then 2.21 eV. That gives a largest longitudinal e of 0.25 C/m² and d of 4.8 pC/N. That relaxation, and any run in PBEsol with phonons or Berry phases, count in this record's times, but not in its values.", "The remaining notes are on the crystal's structure and ground state.", "Without a U, the gap in r²SCAN of a compound with moments on an open d shell can be several times too narrow."]}, "run_times": {"this_property": ["r²SCAN finite-difference Γ-point phonons with their ground state (14 atoms, 60 k-points, spin-polarised): 5.8 min on 16 vCPUs (AMD EPYC).", "r²SCAN single point with Berry-phase polarisation, 43 runs (14 atoms, 90 k-points, spin-polarised): 21 s to 2.2 min each on 4 vCPUs, summing to 44 min.", "r²SCAN single point with Berry-phase polarisation, 13 runs (14 atoms, 60 k-points, spin-polarised): 7 to 21 s each on 16 vCPUs, summing to 3.0 min.", "HSE06 single point (14 atoms, 18 k-points, spin-polarised): 27 s on 16 vCPUs (AMD EPYC).", "HSE06 DFPT permittivity and Born charges with their ground state (14 atoms, 18 k-points, further k-points of its own for the field's response, spin-polarised): 4.1 min on 32 vCPUs (Intel Xeon).", "PBEsol+U single point, 2 runs (14 atoms, spin-polarised): 25 s (32 k-points) and 37 s (126 k-points) on 4 vCPUs (Intel Xeon).", "PBEsol+U relaxation (14 atoms, 32 k-points, spin-polarised, 5 steps): 37 s on 4 vCPUs (Intel Xeon 6975P-C).", "PBEsol+U single point with band energies, 2 runs (14 atoms, 126 k-points, spin-polarised): 27 s (bands at 15 k-points) and 91 s (bands at 130 k-points) on 4 vCPUs.", "PBEsol+U DFPT Γ-point phonons, permittivity and Born charges with their ground state (14 atoms, 60 k-points, further k-points of its own for the field's response, spin-polarised): 86 s on 16 vCPUs (AMD EPYC).", "PBEsol+U single point with Berry-phase polarisation, 13 runs (14 atoms, 60 k-points, spin-polarised): 5 to 16 s each on 16 vCPUs, summing to 2.2 min.", "Together these used 8.8 vCPU-hours."]}}